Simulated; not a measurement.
{"formula": "SrPuO4", "space_group": "C2/m", "property": "electric field gradients and quadrupole couplings", "method": {"name": "r²SCAN+U (U = 1 eV on Pu)", "program": "dft", "known_error": "In our tests on 74 crystals, none a known magnet or with a U, 83 quadrupole couplings lay typically 10% from the measured ones, but small ones can be far off, and in four salts with nearly degenerate d orbitals Fe's Mössbauer splittings were mostly 1.6 to 3 times too large."}, "notes": ["The gradients are for atoms at rest. Vzz is the tensor's principal value of largest size. A coupling is the size of eQVzz/h, for the isotope's tabulated quadrupole moment Q (Stone, IAEA, INDC(NDS)-0833, 2021). A site's number counts its element's sites in the structure's order.", "Spin–orbit coupling is left out, which can move the gradients at and beside Pu. In our tests it moved some heavy elements' by next to nothing, and Bi's in Bi₂Se₃ by over half.", "The gradients are those of the magnetic state, whose order, uneven filling of the orbitals or slight distortion can give a site a gradient or an asymmetry that the structure's symmetry forbids. Where it makes a site's atoms differ, the largest is given. An NQR line leaves out the hyperfine field of that order, which would split it.", "The remaining notes are on the crystal's structure and ground state.", "r²SCAN+U can choose the wrong magnetic order, or give one to a crystal that really has none."], "caution": "The crystal's structure or ground state is in some doubt; see the notes after the results.", "structure": {"cell": {"a": 7.056, "b": 3.838, "c": 6.482, "beta": 111.06}, "sites": [["Sr", "2a", 0, 0, 0], ["Pu", "2d", 0, 0.5, 0.5], ["O", "4i", 0.1385, 0, 0.4266], ["O", "4i", 0.3854, 0, 0.1789]], "relaxed_in": "r²SCAN+U (U = 1 eV on Pu)", "starting_structure": "a calculated one from the Materials Project"}, "values": {"sites": {"Sr": {"Vzz_1e21_V_per_m2": -3.75, "asymmetry": 0.49, "isotope": "87Sr", "quadrupole_coupling_size_MHz": 27.7, "highest_NQR_line_MHz": 4.52}, "Pu": {"Vzz_1e21_V_per_m2": null}, "O1": {"Vzz_1e21_V_per_m2": -3.24, "asymmetry": 0.59, "Vzz_axis": "at 88° to its shortest bond (to Pu)", "isotope": "17O", "quadrupole_coupling_size_MHz": 2.01, "highest_NQR_line_MHz": 0.569}, "O2": {"Vzz_1e21_V_per_m2": 5.1, "asymmetry": 0.12, "Vzz_axis": "towards a neighbouring Pu", "isotope": "17O", "quadrupole_coupling_size_MHz": 3.16, "highest_NQR_line_MHz": 0.944}}}, "ground_state": {"method": "r²SCAN+U", "program": "dft", "energy_above_hull_meV_per_atom": 69, "magnetic_order": "ferromagnetic", "kind_of_order_is_decided_in_this_method": false}, "notes_on_the_results": {"notes": ["In 10²¹ V/m², Vzz comes out as +50.4 (asymmetry 0.31) at Pu. That isn't given as a value, since the f shell may be partly filled, and this calculation can't be relied on for which of its orbitals are filled.", "By Löwdin's projections, O1's p orbital along the axis of Vzz holds 1.64 electrons, and the two across it 1.54 each on average; O2's p orbital along the axis of Vzz holds 1.46 electrons, and the two across it 1.61 each on average. These counts move charge from anions to cations, so they compare only between sites with like neighbours, and to about 0.03 electron. In our tests an imbalance of under 0.2 electron followed the gradient poorly.", "The remaining notes are on the crystal's structure and ground state.", "The crystal's relaxation began in space group R-3m with 6 atoms in the primitive cell, and didn't keep that symmetry.", "The crystal lies 69 meV per atom above another structure of this formula, one built by analogy with a form of BaNpO₄, in space group Pbcm.", "The ground state's moments on plutonium are the spins alone, without the orbital moments that spin–orbit coupling brings. The real moments on plutonium, and their order, may be quite different, or they may vanish.", "The magnetic order is undecided, since the lowest states are too close to rank with confidence.", "The gap depends on the order: in r²SCAN+U and on the same k-points, another state, with opposed spins and no net moment, has a gap that is 0.21 eV wider.", "The electrons with a U may settle in several states, and this is the lowest that a search found in this cell. An order of f orbitals can distort a crystal far more here than it really does."]}, "run_times": {"this_property": ["r²SCAN+U single point with electric field gradients (6 atoms, 480 k-points, spin-polarised): 52 s on 4 vCPUs (AMD EPYC).", "r²SCAN+U single point (6 atoms, 480 k-points, spin-polarised): 59 s on 4 vCPUs (AMD EPYC).", "Together these used 7.4 vCPU-minutes."]}}